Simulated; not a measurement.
{"formula": "NH4CN7", "space_group": "P2_1", "property": "Bader charges", "method": {"name": "r²SCAN+rVV10, with Bader's analysis of the density", "program": "our DFT code", "known_error": "In our tests on over 100 crystals, our DFT code's and VASP's mean charges of an element differed by 0.01 e in the median, and by about 0.3 e at most, in perchlorates, where our DFT code's match a calculation with all the electrons."}, "notes": ["Sites are numbered by element in the order of the structure's list, and are given only where an element's atoms differ by 0.05 e or more.", "A Bader charge is not an oxidation state: in a salt it's usually smaller, and in an alloy it also counts how the atoms share the space.", "Our own script averages the atoms' charges, and gives any maximum of the density on a bond between two like atoms of a non-metal or metalloid to those atoms.", "The remaining notes are on the crystal's structure and ground state.", "In a crystal of molecules, the gap in r²SCAN+rVV10 was typically 35 to 45% narrower than by G₀W₀ in our tests."], "values": {"mean_charges_e": {"C": 1.52, "H": 0.5, "N": -0.44}, "charges_of_unlike_sites_e": {"H1": 0.51, "H2": 0.46, "H3": 0.51, "H4": 0.52, "N1": -0.71, "N2": -0.18, "N3": -0.75, "N4": -0.47, "N5": -0.18, "N6": -0.15, "N7": 0.13, "N8": -1.19}, "mean_basin_volumes_Å3": {"C": 5.1, "H": 2.7, "N": 13.5}}, "structure": {"cell": {"a": 3.695, "b": 6.914, "c": 9.856, "beta": 100.37}, "sites": [["C", "2a", 0.0405, 0, 0.2218], ["H", "2a", 0.3569, 0.8019, 0.6493], ["H", "2a", 0.2983, 0.4374, 0.2669], ["H", "2a", 0.3387, 0.047, 0.6404], ["H", "2a", 0.3597, 0.4245, 0.4406], ["N", "2a", 0.0579, 0.8076, 0.2265], ["N", "2a", 0.0579, 0.2644, 0.6561], ["N", "2a", 0.0805, 0.5768, 0.6703], ["N", "2a", 0.1348, 0.1179, 0.1191], ["N", "2a", 0.1407, 0.4228, 0.5953], ["N", "2a", 0.2574, 0.0351, 0.0265], ["N", "2a", 0.3729, 0.9807, 0.9351], ["N", "2a", 0.4892, 0.4269, 0.3549]], "relaxed_in": "r²SCAN+rVV10", "starting_structure": "a measured one from the Crystallography Open Database"}, "ground_state": {"method": "r²SCAN+rVV10", "program": "our DFT code", "energy_above_hull_meV_per_atom": 311, "magnetic_order": "none"}, "notes_on_the_results": {"notes": ["The remaining notes are on the crystal's structure and ground state.", "Its volume ends 6% smaller than in the measured structure from which it began. The calculation leaves out thermal and zero-point expansion."]}, "run_times": {"this_property": ["Our DFT code, r²SCAN+rVV10 single point with Bader charges (26 atoms, 144 k-points): 17 s on 16 vCPUs (AMD EPYC)."]}}